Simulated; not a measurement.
{"material": "Pd on In₂AsP(001)", "family": "semiconductors under one contact", "design": {"semiconductor": "In2AsP", "face": "(001)", "contact": "Pd"}, "name": "Pd on In₂AsP(001)", "semiconductor": "In2AsP", "semiconductor_face": "(001)", "contact": "Pd", "contact_structure": "fcc", "contact_space_group": "Fm-3m", "spin": "none, so any magnetic order is left out", "terminating_element": null, "segregated_element": null, "method": "Periodic cells of alternating semiconductor and contact, each with two interfaces and its own orientation of the contact, which takes the strain. The learned potential PET-MAD chose each cell's endings and arrangement. Our DFT code then relaxed all but the semiconductor's middle in r²SCAN (PAW, 480 eV). A barrier joins r²SCAN's Fermi level to the bulk's HSE06 band edges through the electrostatic potential in that middle, with spin–orbit coupling in the valence edge. It and the interface energy are means of the cell's two interfaces. The interface energy is against the bulk semiconductor and the strained contact, whose strain energy is the learned potential's, at the chemical potentials given, which are in the middle of any range that is left free, and against the pure element for any added atoms. That with no reservoir has each cell at the potentials that favour it least, of those that the two crystals allow with the difference between the two mixed elements held as given. A relaxation has settled once its forces are under 0.12 eV/Å and the next step promises under 0.03 eV, or once they are under 0.35 eV/Å and two steps have gained under 0.03 eV.", "check_against_measurements": {"summary": "The calculated electron barriers were compared with 84 published values, for cleanly laid metals and a few silicides on 16 semiconductors, and their difference between two semiconductors under one contact was 0.42 eV off (root mean square), or 0.38 eV without two partly finished cases. Diamond, SiC, GaN and ZnO were then set aside, as their barriers had been 0.6 to 1.2 eV off in separate checks of changing the contact, and on the other eleven it was 0.30 eV off, against 0.58 eV for predicting none, with barriers that were 0.16 eV too low on average, and nearly 0.4 eV on ZnS, ZnTe and CdTe. The difference between two contacts on one III–V crystal was worse than predicting none, and so was that between two nitrides or other such compounds on Si or Ge. On Ge, counting a later comparison, six of the seven contacts that were calculated under 0.35 eV measure 0.49 to 0.60. The ordered alloys, InAs, GaSb, AlSb, AlP, BP, BAs, BeTe, CdSe, the polar faces of CdS, compound contacts on any of these but Si and Ge, hole barriers, interface energies and the effect of changing the face are unchecked.", "properties": {"electron barrier": {"bar": "missed, with an error in a change of 0.42 eV, against a bar of 0.40 and 1.50 for predicting no change, once two partly finished cases are counted", "least_change_taken_as_resolved": "0.45 eV"}}, "failed": {"a barrier's change between two contacts on one III–V crystal": "an error in a change of 0.22 eV, against a bar of 0.40 and 0.17 for predicting no change", "a barrier's change between two nitrides or other such compounds on Si or Ge": "an error in a change of 0.36 eV, against a bar of 0.40 and 0.26 for predicting no change"}}, "notes": ["arsenic's chemical potential is against its layers as r²SCAN relaxed them, which lie much further apart than in grey arsenic", "every interface is clean and at 0 K; the search lets the outer 3 to 4 Å of each crystal mix, which for a reactive metal can take up most or all of the contact, as that may be only 11 Å thick", "the search is short and can miss the lowest arrangement, and the barriers have no image lowering or band bending", "the k-mesh is shifted to leave out the zone's centre, so states at a band's very edge aren't sampled; a negative barrier means that the Fermi level lies in the band, and its size is rough", "VASP supplied the band edges' small steps from the k-mesh to the true extrema, and the spin–orbit shift", "the two mixed elements' chemical potentials differ as the energies of formation of InAs and InP do, or as nearly as the contact allows", "In₂AsP is an ordered crystal, which stands for the alloy with equal parts"], "caution": "Some of these results are doubtful; see the notes after them.", "electron_barrier_eV": -0.11, "hole_barrier_eV": 0.86, "hse06_band_gap_eV": 0.75, "interface_energy_J_per_m2": -1.49, "interface_energy_with_no_reservoir_J_per_m2": -1.38, "values_are": "means over the cells", "cells_without_a_result": 0, "barrier_standard_error_eV": 0.1, "barrier_standard_error_is": "from the 0.14 eV by which such a contact's cells usually scatter", "chemical_potentials_against_the_elements_eV": {"In": -0.37, "As": -0.39, "P": -0.37, "Pd": 0.0}, "cells": [{"contact_face": "(100)", "contact_strains_percent": [-2.8, -2.8], "area_angstrom2": 36.1, "formula": "As10In21P10Pd31", "electron_barrier_eV": -0.14, "hole_barrier_eV": 0.89, "interface_energy_J_per_m2": -1.65, "depth_of_the_deepest_atom_whose_bonding_differs_from_the_bulks_angstrom": 4.5, "k_mesh": [4, 4, 1], "largest_force_eV_per_angstrom": 0.111, "relaxation_settled": true, "thickest_mixed_layer_angstrom": 5.7, "contact_atoms": 31, "contact_atoms_over_3.6_angstrom_from_the_semiconductors": 3, "structure_from_the_learned_potential": {"lattice_angstrom": [[4.247, 4.248, 0.0], [-4.247, 4.248, 0.0], [1.307, -1.981, 41.267]], "species": ["P", "P", "Pd", "Pd", "Pd", "Pd", "In", "Pd", "In", "In", "Pd", "Pd", "Pd", "As", "As", "In", "In", "P", "P", "In", "In", "As", "As", "In", "In", "P", "P", "In", "In", "As", "As", "In", "In", "P", "P", "In", "In", "As", "As", "In", "In", "P", "P", "In", "Pd", "Pd", "In", "Pd", "In", "Pd", "In", "Pd", "Pd", "Pd", "Pd", "As", "As", "Pd", "Pd", "Pd", "Pd", "Pd", "Pd", "Pd", "Pd", "Pd", "Pd", "Pd", "Pd", "Pd", "Pd", "Pd"], "cartesian_positions_angstrom": [[1.99, 4.32, -17.015], [-2.171, 4.287, -16.139], [-2.886, 6.478, -15.804], [0.029, 4.826, -15.661], [2.56, 6.276, -15.655], [-0.152, -0.625, -15.82], [2.173, 4.126, -13.828], [-2.126, 4.277, -13.812], [0.296, 6.443, -13.478], [-0.148, 2.168, -13.456], [-4.233, 4.274, -11.828], [2.16, 2.151, -11.983], [0.048, 4.32, -11.869], [-2.078, 4.232, -10.608], [2.142, 4.28, -10.532], [2.121, 2.121, -8.956], [2.12, 6.401, -8.937], [0.0, 6.372, -7.501], [0.0, 2.124, -7.501], [0.0, 0.0, -6.048], [0.0, 4.248, -6.048], [2.124, 4.248, -4.501], [-2.124, 4.248, -4.501], [2.124, 2.124, -2.952], [2.124, 6.372, -2.952], [0.0, 6.372, -1.5], [0.0, 2.124, -1.5], [0.0, 0.0, -0.047], [0.0, 4.248, -0.047], [2.124, 4.248, 1.5], [-2.124, 4.248, 1.5], [2.124, 2.124, 3.048], [2.124, 6.372, 3.048], [0.0, 6.372, 4.501], [0.0, 2.124, 4.501], [0.0, 0.0, 5.954], [0.0, 4.248, 5.954], [2.124, 4.248, 7.501], [-2.124, 4.248, 7.501], [2.118, 2.123, 9.02], [2.173, 6.381, 9.053], [-0.009, 6.232, 10.591], [0.021, 2.184, 10.656], [3.479, 4.193, 11.969], [0.49, 4.21, 11.945], [-2.232, 2.572, 11.977], [-2.046, 5.384, 12.293], [2.201, 3.124, 14.118], [-0.628, 2.868, 14.158], [-3.395, 4.123, 14.211], [0.86, 5.657, 14.291], [3.359, 5.171, 16.098], [-1.906, 3.611, 16.574], [-0.474, 6.683, 16.451], [0.749, 3.806, 16.457], [1.532, 1.537, 16.052], [1.538, 5.806, 17.598], [-0.896, 2.382, 18.921], [2.427, 4.005, 18.887], [1.55, 1.55, 18.488], [0.707, 7.582, 18.962], [-0.239, 4.938, 18.918], [1.561, 5.775, 20.95], [0.735, 3.222, 20.927], [-0.128, 0.698, 20.954], [-1.0, 6.648, 20.961], [-1.85, 4.119, 20.941], [-0.118, 4.886, 22.998], [-0.998, 2.405, 22.95], [2.412, 4.141, 23.111], [1.509, 1.541, 23.051], [0.76, 7.504, 23.06]]}, "structure_relaxed_in_r2scan": {"lattice_angstrom": [[4.247, 4.248, 0.0], [-4.247, 4.248, 0.0], [1.352, -1.992, 41.247]], "species": ["P", "P", "Pd", "Pd", "Pd", "Pd", "In", "Pd", "In", "In", "Pd", "Pd", "Pd", "As", "As", "In", "In", "P", "P", "In", "In", "As", "As", "In", "In", "P", "P", "In", "In", "As", "As", "In", "In", "P", "P", "In", "In", "As", "As", "In", "In", "P", "P", "In", "Pd", "Pd", "In", "Pd", "In", "Pd", "In", "Pd", "Pd", "Pd", "Pd", "As", "As", "Pd", "Pd", "Pd", "Pd", "Pd", "Pd", "Pd", "Pd", "Pd", "Pd", "Pd", "Pd", "Pd", "Pd", "Pd"], "cartesian_positions_angstrom": [[1.964, 4.323, -17.014], [-2.177, 4.275, -16.131], [-2.804, 6.477, -15.751], [0.018, 4.778, -15.611], [2.536, 6.292, -15.64], [-0.155, -0.589, -15.79], [2.174, 4.154, -13.763], [-2.127, 4.278, -13.775], [0.282, 6.455, -13.471], [-0.123, 2.179, -13.464], [-4.225, 4.306, -11.799], [2.177, 2.146, -11.93], [0.064, 4.328, -11.844], [-2.072, 4.201, -10.594], [2.155, 4.299, -10.512], [2.124, 2.112, -8.976], [2.119, 6.409, -8.922], [0.0, 6.372, -7.501], [0.0, 2.124, -7.501], [0.0, 0.0, -6.048], [0.0, 4.248, -6.048], [2.124, 4.248, -4.501], [-2.124, 4.248, -4.501], [2.124, 2.124, -2.952], [2.124, 6.372, -2.952], [0.0, 6.372, -1.5], [0.0, 2.124, -1.5], [0.0, 0.0, -0.047], [0.0, 4.248, -0.047], [2.124, 4.248, 1.5], [-2.124, 4.248, 1.5], [2.124, 2.124, 3.048], [2.124, 6.372, 3.048], [0.0, 6.372, 4.501], [0.0, 2.124, 4.501], [0.0, 0.0, 5.954], [0.0, 4.248, 5.954], [2.124, 4.248, 7.501], [-2.124, 4.248, 7.501], [2.139, 2.12, 9.001], [2.178, 6.378, 9.074], [-0.036, 6.283, 10.566], [0.072, 2.195, 10.629], [3.523, 4.184, 11.962], [0.393, 4.252, 11.939], [-2.156, 2.504, 11.998], [-2.091, 5.413, 12.311], [2.211, 3.188, 14.11], [-0.636, 2.892, 14.178], [-3.404, 4.106, 14.222], [0.85, 5.657, 14.277], [3.377, 5.208, 16.116], [-1.928, 3.596, 16.602], [-0.452, 6.696, 16.451], [0.747, 3.825, 16.459], [1.558, 1.548, 16.032], [1.547, 5.789, 17.667], [-0.892, 2.38, 18.95], [2.428, 3.985, 18.908], [1.532, 1.545, 18.436], [0.714, 7.579, 18.981], [-0.258, 4.946, 18.927], [1.573, 5.76, 20.958], [0.734, 3.211, 20.947], [-0.114, 0.691, 20.98], [-1.009, 6.651, 20.974], [-1.844, 4.119, 20.953], [-0.103, 4.891, 22.986], [-0.987, 2.403, 22.952], [2.414, 4.13, 23.128], [1.524, 1.52, 23.079], [0.768, 7.492, 23.057]]}}, {"contact_face": "(100)", "contact_strains_percent": [2.5, 2.5], "area_angstrom2": 72.2, "formula": "As20In37P20Pd62", "electron_barrier_eV": -0.09, "hole_barrier_eV": 0.84, "interface_energy_J_per_m2": -1.32, "rough_electron_barriers_at_the_semiconductors_upper_and_lower_faces_from_the_field_in_its_middle_eV": [-0.16, -0.03], "depth_of_the_deepest_atom_whose_bonding_differs_from_the_bulks_angstrom": 4.6, "k_mesh": [4, 4, 1], "largest_force_eV_per_angstrom": 0.09, "relaxation_settled": true, "thickest_mixed_layer_angstrom": 5.7, "contact_atoms": 62, "contact_atoms_over_3.6_angstrom_from_the_semiconductors": 16, "structure_from_the_learned_potential": {"lattice_angstrom": [[8.495, 0.0, 0.0], [0.0, 8.496, 0.0], [-0.425, -3.287, 39.973]], "species": ["P", "P", "P", "Pd", "Pd", "P", "Pd", "Pd", "Pd", "Pd", "Pd", "Pd", "Pd", "Pd", "In", "Pd", "Pd", "In", "In", "In", "Pd", "In", "Pd", "Pd", "Pd", "Pd", "As", "As", "As", "As", "In", "In", "In", "In", "P", "P", "P", "P", "In", "In", "In", "In", "As", "As", "As", "As", "In", "In", "In", "In", "P", "P", "P", "P", "In", "In", "In", "In", "As", "As", "As", "As", "In", "In", "In", "In", "P", "P", "P", "P", "In", "In", "In", "In", "As", "As", "As", "As", "In", "In", "In", "In", "P", "P", "P", "P", "In", "In", "In", "In", "Pd", "Pd", "As", "Pd", "Pd", "Pd", "Pd", "Pd", "Pd", "Pd", "As", "As", "As", "Pd", "Pd", "Pd", "Pd", "Pd", "Pd", "Pd", "Pd", "Pd", "Pd", "Pd", "Pd", "Pd", "Pd", "Pd", "Pd", "Pd", "Pd", "Pd", "Pd", "Pd", "Pd", "Pd", "Pd", "Pd", "Pd", "Pd", "Pd", "Pd", "Pd", "Pd", "Pd", "Pd", "Pd", "Pd", "Pd"], "cartesian_positions_angstrom": [[2.59, 4.028, -16.585], [6.866, 4.413, -15.902], [2.649, -0.016, -15.778], [8.153, 6.591, -15.778], [5.427, 6.68, -15.51], [6.963, 0.026, -15.488], [4.841, 0.938, -15.533], [0.624, 4.162, -15.264], [2.666, 6.201, -15.272], [4.684, 3.987, -15.26], [2.52, 2.211, -14.999], [7.086, 2.26, -14.785], [0.584, 0.304, -14.479], [6.927, 4.681, -13.465], [0.83, 6.186, -13.264], [3.066, 8.282, -13.329], [6.33, 8.429, -13.222], [4.78, 2.3, -13.115], [4.722, 6.195, -12.925], [0.619, 2.746, -13.047], [2.817, 4.305, -12.994], [0.511, 0.122, -11.521], [6.999, 2.042, -11.564], [7.256, 6.56, -11.444], [2.637, 1.894, -11.447], [5.375, 4.319, -10.928], [3.435, 8.16, -10.832], [7.868, 4.267, -10.799], [5.94, 8.497, -10.508], [2.945, 4.309, -10.545], [6.324, 6.132, -8.94], [6.318, 2.403, -8.971], [2.128, 6.397, -9.043], [2.118, 2.26, -8.894], [8.495, 6.372, -7.501], [8.495, 2.124, -7.501], [4.247, 6.372, -7.501], [4.247, 2.124, -7.501], [0.0, 0.0, -6.048], [8.495, 4.248, -6.048], [4.247, 0.0, -6.048], [4.247, 4.248, -6.048], [6.371, 8.496, -4.501], [6.371, 4.248, -4.501], [2.124, 8.496, -4.501], [2.124, 4.248, -4.501], [6.371, 6.372, -2.952], [6.371, 2.124, -2.952], [2.124, 6.372, -2.952], [2.124, 2.124, -2.952], [8.495, 6.372, -1.5], [8.495, 2.124, -1.5], [4.247, 6.372, -1.5], [4.247, 2.124, -1.5], [0.0, 0.0, -0.047], [8.495, 4.248, -0.047], [4.247, 0.0, -0.047], [4.247, 4.248, -0.047], [6.371, 8.496, 1.5], [6.371, 4.248, 1.5], [2.124, 8.496, 1.5], [2.124, 4.248, 1.5], [6.371, 6.372, 3.048], [6.371, 2.124, 3.048], [2.124, 6.372, 3.048], [2.124, 2.124, 3.048], [8.495, 6.372, 4.501], [8.495, 2.124, 4.501], [4.247, 6.372, 4.501], [4.247, 2.124, 4.501], [0.0, 0.0, 5.954], [8.495, 4.248, 5.954], [4.247, 0.0, 5.954], [4.247, 4.248, 5.954], [6.371, 8.496, 7.501], [6.371, 4.248, 7.501], [2.124, 8.496, 7.501], [2.124, 4.248, 7.501], [6.438, 6.373, 9.013], [6.302, 2.119, 9.057], [2.039, 6.371, 9.039], [2.144, 2.126, 9.029], [4.247, 6.384, 10.36], [8.474, 6.363, 10.572], [0.023, 2.139, 10.502], [4.191, 2.16, 10.624], [4.493, 8.342, 11.928], [4.543, 4.467, 11.96], [8.247, 8.521, 12.026], [8.232, 4.207, 12.043], [1.952, 1.912, 12.085], [4.504, 2.154, 13.376], [2.244, 6.375, 13.765], [6.297, 0.083, 13.88], [6.313, 4.191, 13.923], [-0.002, 2.136, 14.077], [3.489, 8.259, 14.434], [3.516, 4.527, 14.475], [0.491, 7.855, 14.523], [0.496, 4.909, 14.529], [6.832, 6.395, 14.592], [2.346, 2.152, 14.62], [6.257, 2.124, 15.267], [5.016, 6.384, 16.233], [2.197, 6.391, 16.321], [7.743, 3.571, 16.58], [7.742, 0.695, 16.583], [2.028, 0.73, 16.551], [4.885, 0.667, 16.578], [2.033, 3.542, 16.569], [4.899, 3.589, 16.596], [7.842, 6.388, 16.692], [6.325, 5.013, 18.468], [6.342, 2.137, 18.518], [6.319, 7.771, 18.478], [3.507, 5.038, 18.391], [3.489, 2.12, 18.47], [3.507, 7.731, 18.4], [0.743, 4.992, 18.467], [0.661, 2.132, 18.514], [0.744, 7.786, 18.481], [4.898, 3.602, 20.298], [4.911, 0.669, 20.319], [4.908, 6.394, 20.385], [2.102, 3.565, 20.327], [2.123, 0.67, 20.349], [2.071, 6.355, 20.414], [7.797, 3.645, 20.366], [7.766, 0.667, 20.358], [7.764, 6.407, 20.409], [3.589, 2.116, 22.262], [3.501, 7.716, 22.325], [3.458, 4.847, 22.276], [0.731, 2.135, 22.203], [0.626, 7.756, 22.409], [0.678, 4.991, 22.506], [6.328, 2.184, 22.106], [6.294, 7.89, 22.446], [6.314, 5.049, 22.284]]}, "structure_relaxed_in_r2scan": {"lattice_angstrom": [[8.495, 0.0, 0.0], [0.0, 8.496, 0.0], [-0.397, -3.316, 40.014]], "species": ["P", "P", "P", "Pd", "Pd", "P", "Pd", "Pd", "Pd", "Pd", "Pd", "Pd", "Pd", "Pd", "In", "Pd", "Pd", "In", "In", "In", "Pd", "In", "Pd", "Pd", "Pd", "Pd", "As", "As", "As", "As", "In", "In", "In", "In", "P", "P", "P", "P", "In", "In", "In", "In", "As", "As", "As", "As", "In", "In", "In", "In", "P", "P", "P", "P", "In", "In", "In", "In", "As", "As", "As", "As", "In", "In", "In", "In", "P", "P", "P", "P", "In", "In", "In", "In", "As", "As", "As", "As", "In", "In", "In", "In", "P", "P", "P", "P", "In", "In", "In", "In", "Pd", "Pd", "As", "Pd", "Pd", "Pd", "Pd", "Pd", "Pd", "Pd", "As", "As", "As", "Pd", "Pd", "Pd", "Pd", "Pd", "Pd", "Pd", "Pd", "Pd", "Pd", "Pd", "Pd", "Pd", "Pd", "Pd", "Pd", "Pd", "Pd", "Pd", "Pd", "Pd", "Pd", "Pd", "Pd", "Pd", "Pd", "Pd", "Pd", "Pd", "Pd", "Pd", "Pd", "Pd", "Pd", "Pd", "Pd"], "cartesian_positions_angstrom": [[2.564, 4.058, -16.612], [6.872, 4.425, -15.89], [2.661, -0.037, -15.789], [8.14, 6.576, -15.738], [5.418, 6.675, -15.505], [6.986, 0.024, -15.48], [4.868, 0.978, -15.585], [0.636, 4.16, -15.233], [2.665, 6.195, -15.26], [4.672, 3.987, -15.299], [2.488, 2.185, -15.068], [7.147, 2.246, -14.814], [0.596, 0.245, -14.385], [6.913, 4.61, -13.441], [0.847, 6.193, -13.184], [3.176, 8.331, -13.414], [6.308, 8.43, -13.281], [4.787, 2.311, -13.127], [4.722, 6.156, -12.911], [0.639, 2.657, -13.01], [2.783, 4.28, -13.057], [0.527, 0.101, -11.3], [6.988, 2.0, -11.573], [7.236, 6.581, -11.476], [2.669, 1.881, -11.442], [5.419, 4.332, -10.869], [3.478, 8.14, -10.886], [7.883, 4.255, -10.861], [5.942, 8.482, -10.507], [2.938, 4.329, -10.599], [6.337, 6.133, -8.95], [6.326, 2.412, -8.989], [2.124, 6.408, -9.093], [2.127, 2.304, -8.911], [8.495, 6.372, -7.501], [8.495, 2.124, -7.501], [4.247, 6.372, -7.501], [4.247, 2.124, -7.501], [0.0, 0.0, -6.048], [8.495, 4.248, -6.048], [4.247, 0.0, -6.048], [4.247, 4.248, -6.048], [6.371, 8.496, -4.501], [6.371, 4.248, -4.501], [2.124, 8.496, -4.501], [2.124, 4.248, -4.501], [6.371, 6.372, -2.952], [6.371, 2.124, -2.952], [2.124, 6.372, -2.952], [2.124, 2.124, -2.952], [8.495, 6.372, -1.5], [8.495, 2.124, -1.5], [4.247, 6.372, -1.5], [4.247, 2.124, -1.5], [0.0, 0.0, -0.047], [8.495, 4.248, -0.047], [4.247, 0.0, -0.047], [4.247, 4.248, -0.047], [6.371, 8.496, 1.5], [6.371, 4.248, 1.5], [2.124, 8.496, 1.5], [2.124, 4.248, 1.5], [6.371, 6.372, 3.048], [6.371, 2.124, 3.048], [2.124, 6.372, 3.048], [2.124, 2.124, 3.048], [8.495, 6.372, 4.501], [8.495, 2.124, 4.501], [4.247, 6.372, 4.501], [4.247, 2.124, 4.501], [0.0, 0.0, 5.954], [8.495, 4.248, 5.954], [4.247, 0.0, 5.954], [4.247, 4.248, 5.954], [6.371, 8.496, 7.501], [6.371, 4.248, 7.501], [2.124, 8.496, 7.501], [2.124, 4.248, 7.501], [6.434, 6.372, 9.025], [6.3, 2.118, 9.071], [2.046, 6.371, 9.046], [2.133, 2.126, 9.012], [4.25, 6.388, 10.374], [8.483, 6.371, 10.565], [0.024, 2.146, 10.482], [4.167, 2.161, 10.602], [4.496, 8.356, 11.945], [4.53, 4.449, 11.974], [8.264, 8.533, 12.021], [8.246, 4.214, 12.039], [2.018, 1.932, 12.028], [4.477, 2.151, 13.435], [2.25, 6.376, 13.8], [6.319, 0.097, 13.874], [6.328, 4.188, 13.92], [0.022, 2.138, 14.021], [3.498, 8.269, 14.468], [3.519, 4.513, 14.498], [0.49, 7.871, 14.53], [0.495, 4.892, 14.538], [6.815, 6.401, 14.61], [2.347, 2.136, 14.672], [6.269, 2.125, 15.309], [5.029, 6.381, 16.245], [2.191, 6.385, 16.321], [7.747, 3.56, 16.604], [7.75, 0.703, 16.611], [2.031, 0.733, 16.596], [4.883, 0.683, 16.621], [2.031, 3.53, 16.596], [4.89, 3.566, 16.639], [7.851, 6.385, 16.694], [6.334, 5.018, 18.481], [6.344, 2.142, 18.558], [6.324, 7.758, 18.496], [3.51, 5.036, 18.411], [3.484, 2.121, 18.515], [3.512, 7.72, 18.42], [0.731, 4.99, 18.485], [0.66, 2.133, 18.549], [0.737, 7.782, 18.507], [4.912, 3.602, 20.333], [4.926, 0.661, 20.341], [4.921, 6.389, 20.418], [2.091, 3.578, 20.351], [2.118, 0.663, 20.354], [2.068, 6.336, 20.455], [7.789, 3.653, 20.414], [7.754, 0.671, 20.383], [7.759, 6.408, 20.457], [3.581, 2.106, 22.254], [3.496, 7.716, 22.331], [3.458, 4.831, 22.315], [0.734, 2.145, 22.237], [0.637, 7.788, 22.4], [0.671, 5.0, 22.6], [6.331, 2.179, 22.164], [6.294, 7.902, 22.499], [6.316, 5.043, 22.351]]}}], "notes_on_the_results": {"notes": ["in cell 2 the two interfaces together are rich in the semiconductor's anions, as the search could choose among a face's endings and add atoms; a real contact with fewer to draw on could have another barrier", "at electron barriers under 0.10 eV the Fermi level is inside r²SCAN's own conduction band, whose electrons may hold the barrier up", "in all of its cells the two crystals have mixed, so the interface isn't abrupt: the barrier there is that of the mixed layer found, and not of the contact's own crystal and face, and the interface energy includes the heat of that reaction, as far as this thin cell and short search let it go", "the search could add or remove atoms at the chemical potentials given, as if from a reservoir, and the interface energy includes what that gained; had the two crystals been their only source, with pure elements left over or the alloy's proportions shifted, the same cells would give −1.38 J/m², or less if those elements reacted in turn", "along (001) this ordered alloy is a stack of pure planes, and the search tried only three of each face's four endings, so which parent compound's layer meets the contact, and a surplus of up to a plane, may come from that limit or from only a slight preference"]}, "run_times": ["structure search with the learned potential PET-MAD, 2 runs (72 to 139 atoms): 383 to 728 s each on 16 vCPUs (AMD EPYC).", "r²SCAN relaxation in our DFT code, 2 runs (72 to 139 atoms): 50 to 233 s each on 16 vCPUs (AMD EPYC).", "r²SCAN single point in our DFT code (72 atoms): 270 s on 16 vCPUs (AMD EPYC).", "r²SCAN single point in our DFT code (139 atoms): 589 s on 16 vCPUs (Intel Xeon)."]}